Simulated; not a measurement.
{"formula": "Mg4PdSn3", "space_group": "P4/mmm", "property": "Mössbauer parameters", "of": {"nucleus": "119Sn"}, "method": {"name": "r²SCAN", "program": "dft", "known_error": "In our tests its isomer shifts missed 27 measured ones by 0.12 mm/s on average, and its splittings were typically a quarter off, and too large for tin(II)."}, "notes": ["The parameters are for atoms at rest. Velocities are for the γ ray of 23.87 keV. The splitting has the sign of eQVzz, for the excited level's tabulated quadrupole moment Q of −132 mb (Stone, IAEA, INDC(NDS)-0833, 2021). A site's number counts its element's sites in the structure's order.", "The isomer shift is against CaSnO₃ or SnO₂, from the density at the nucleus by a straight line that is fitted to the measured shifts of 27 sites. How well it ranks similar crystals hasn't been tested.", "Spin–orbit coupling is left out, which can move the gradients at and beside Sn. In our tests it moved some heavy elements' by next to nothing, and Bi's in Bi₂Se₃ by over half.", "The remaining notes are on the crystal's structure and ground state.", "r²SCAN puts grey tin, the reference for Sn, about 0.1 eV per atom too far below white tin, the metal (against the real difference in Mehl et al., arXiv:2010.07168). So a metal's formation energy can be about 0.1 eV too high for each Sn atom, as our fit to measured intermetallics also finds, with a wide scatter. That changes its energy above the hull only where elemental Sn is a competing phase."], "caution": "The crystal's structure or ground state is in some doubt; see the notes after the results.", "values": {"sites": {"Sn1": {"isomer_shift_mm_per_s": 2.45, "quadrupole_splitting_mm_per_s": 0.9, "Vzz_1e21_V_per_m2": -10.9, "asymmetry": 0, "Vzz_axis": "along c"}, "Sn2": {"isomer_shift_mm_per_s": 2.44, "quadrupole_splitting_mm_per_s": 0.7, "Vzz_1e21_V_per_m2": -8.46, "asymmetry": 0, "Vzz_axis": "along c"}}, "mean_isomer_shift_mm_per_s": 2.44}, "structure": {"cell": {"a": 3.274, "c": 15.95}, "sites": [["Mg", "2g", 0, 0, 0.0941], ["Mg", "2g", 0, 0, 0.3647], ["Pd", "1c", 0.5, 0.5, 0], ["Sn", "1d", 0.5, 0.5, 0.5], ["Sn", "2h", 0.5, 0.5, 0.2303]], "relaxed_in": "r²SCAN", "starting_structure": "a calculated one from the Alexandria database"}, "ground_state": {"method": "r²SCAN", "program": "dft", "energy_above_hull_meV_per_atom": 113, "magnetic_order": "none"}, "notes_on_the_results": {"notes": ["By Löwdin's projections, Sn1's valence shell holds 1.75 s and 3.31 p electrons, of which the p orbital along the axis of Vzz holds 1.32 electrons, and the two across it 0.99 each on average; Sn2's valence shell holds 1.74 s and 3.34 p electrons, of which the p orbital along the axis of Vzz holds 1.33 electrons, and the two across it 1.00 each on average. These counts move charge from anions to cations, so they compare only between sites with like neighbours, and to about 0.03 electron. In our tests such counts followed large changes of a gradient, but not always those of about 10%. In a few test crystals an s electron was worth about +3.6 mm/s of shift, and a p electron −0.4.", "The remaining notes are on the crystal's structure and ground state.", "The crystal's relaxation moved far from the starting structure."]}, "run_times": {"this_property": ["r²SCAN single point with electric field gradients (8 atoms, 2,352 k-points): 14 s on 16 vCPUs (Intel Xeon).", "r²SCAN single point with electric field gradients (8 atoms, 1,176 k-points): 33 s on 4 vCPUs (Intel Xeon).", "r²SCAN single point (8 atoms, 484 k-points): 23 s on 4 vCPUs (Intel Xeon).", "Together these used 7.5 vCPU-minutes."]}}